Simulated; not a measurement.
{"formula": "Ba3Ag4Zn4", "space_group": "Immm", "property": "relaxed structure and formation energy", "method": {"name": "r²SCAN", "program": "dft", "known_error": "On alloys and other crystals with few anions or none in our tests, it missed measured formation enthalpies by 0.05 eV per atom and volumes by 1.5% on average. Its competing phases and elements may have used any of our builds. Put on one zero, their energies agreed within 0.13 meV per atom in nine of ten, but about one magnetic run in fifty ended in another state."}, "notes": ["A learned potential took the relaxation's first steps, and DFT finished it. No distortion of lower symmetry was looked for, except any that an order of spins or orbitals brings, so the crystal may be unstable against one.", "The hull is built from a list of measured and predicted phases of these elements, in the same method. Most of those were relaxed by a learned potential and then loosely by DFT, which in a few left the potential's cell as it was.", "In our tests the cohesive energies of 22 transition metals missed by 0.4 eV per atom on average, and a compound carries its elements' errors in proportion.", "The states at the Fermi level are averaged over about 0.1 eV.", "A label such as Ba1 counts that element's sites, in the structure's order.", "The formation energy is relative to bcc Ba, fcc Ag and hcp Zn.", "Our list of phases has no other structure of this formula, so none was compared."], "structure": {"cell": {"a": 4.662, "b": 4.672, "c": 26.762}, "sites": [["Ba", "2a", 0, 0, 0], ["Ba", "4j", 0.5, 0, 0.3486], ["Ag", "4i", 0, 0, 0.2495], ["Ag", "4j", 0.5, 0, 0.1012], ["Zn", "4i", 0, 0, 0.4505], ["Zn", "4j", 0.5, 0, 0.2028]], "relaxed_in": "r²SCAN", "before_relaxation": {"source": "a calculated one from the Alexandria database", "space_group": "Immm", "cell": {"a": 4.676, "b": 4.751, "c": 27.025}, "sites": [["Ba", "2a", 0, 0, 0], ["Ba", "4j", 0.5, 0, 0.3493], ["Ag", "4i", 0, 0, 0.2497], ["Ag", "4j", 0.5, 0, 0.1], ["Zn", "4i", 0, 0, 0.4505], ["Zn", "4j", 0.5, 0, 0.2007]]}}, "values": {"formation_energy_eV_per_atom": -0.226, "energy_above_hull_meV_per_atom": 50, "cohesive_energy_eV_per_atom": 2.36, "band_gap_eV": 0.0, "states_at_fermi_level_per_eV_per_atom": 0.58, "unenhanced_sommerfeld_coefficient_mJ_per_K2_per_mol_of_atoms": 1.37, "density_g_per_cm3": 6.3, "volume_Å3_per_atom": 26.5, "magnetic_order": "none", "dimensions_of_bonding": 3, "is_polar": false, "nearest_neighbours_Å": {"Ag–Zn": 2.65, "Zn–Zn": 2.65, "Ba–Ag": 3.51, "Ba–Zn": 3.56}, "neighbours": {"Ba1": "8 Zn at 3.56 Å and 4 Ag at 3.57 Å", "Ba2": "8 Ag (2 at 3.51, 2 at 3.53 and 4 at 3.56 Å) and 6 Zn (4 at 3.57 and 2 at 3.59 Å)", "Ag1": "4 Zn (2 at 2.65 and 2 at 2.66 Å), 4 Ag at 3.30 Å and 4 Ba (2 at 3.51 and 2 at 3.53 Å)", "Ag2": "3 Zn at 2.72 Å and 6 Ba (4 at 3.56 and 2 at 3.57 Å)", "Zn1": "1 Zn at 2.65 Å, 2 Ag at 2.72 Å and 6 Ba (4 at 3.56 and 2 at 3.59 Å)", "Zn2": "5 Ag (2 at 2.65, 2 at 2.66 and 1 at 2.72 Å) and 4 Ba at 3.57 Å"}, "lowest_mixture_of_other_formulas": [{"formula": "BaAg2", "space_group": "P6/mmm", "share_of_atoms": 0.491, "formation_energy_eV_per_atom": -0.291, "structure_is_from": "the Materials Project"}, {"formula": "BaZn5", "space_group": "Cmcm", "share_of_atoms": 0.436, "formation_energy_eV_per_atom": -0.26, "structure_is_from": "the Materials Project"}, {"formula": "BaAg", "space_group": "Pnma", "share_of_atoms": 0.073, "formation_energy_eV_per_atom": -0.267, "structure_is_from": "the Materials Project"}], "energy_above_that_mixture_meV_per_atom": 50}, "notes_on_the_results": {"notes": ["The BaAg₂ in the mixture lies 7 meV per atom below a measured form, which is in space group Imma (COD 2009180).", "The relaxed crystal is itself among the listed phases, one from Alexandria.", "No lower state came from starting with parallel spins. The first, coarse run had moments, which died in the relaxation."]}, "run_times": {"relaxation_and_ground_state": ["The learned potential PET-MAD, first guess at the structure, which DFT may not use (11 atoms): 15 s on 4 vCPUs (AMD EPYC).", "r²SCAN single point, 5 runs (11 atoms): from 15 s (120 k-points, light settings) to 46 s (324 k-points) on 4 vCPUs (AMD EPYC), summing to 2.5 min.", "r²SCAN relaxation, 3 runs (11 atoms): from 18 s (324 k-points, 4 steps) to 24 s (128 k-points, spin-polarised, 5 steps) on 16 vCPUs (AMD EPYC), summing to 62 s.", "r²SCAN single point with band energies (11 atoms, 144 k-points, bands at 142 k-points): 24 s on 16 vCPUs (AMD EPYC).", "Together these used 34 vCPU-minutes."]}}